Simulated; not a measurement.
{"material": "amorphous SiO₂/largely crystalline HfO₂ with an oxide layer of 50% Al and 50% P", "family": "dipole layers between amorphous silica and largely crystalline hafnia", "design": {"dopant": "P", "codopant": "Al", "share": 50}, "added_cations_1e14_per_cm2": {"Al": 3.63, "P": 3.63}, "method": "Learned potentials made this structure. NEP89 quenched the two films, and PET-MAD relaxed them, and then, with every mass set to 25 u, melted the middle of the stack at 5000 K, held it at 3200 K for 4.5 ps, cooled it to 1400 K in 9 ps and then to 100 K, and relaxed it. r²SCAN at 500 eV (PAW, Γ point, dipole correction) then relaxed it for up to 12 steps, towards 0.12 eV/Å. Atoms tagged 0 stayed where the potentials put them, and those tagged 2 moved as one body. The undoped stacks' and crystalline oxides' values were calculated beforehand in the DFT code, with the same PAW files. A threshold shift is the vacuum step of a blank, which is the same stack with a layer of HfO₂, less this stack's. In trials with P alone, no chain of bonds joined the silica to the hafnia in 3 of 16 cells. The shift of such a cell is that of two separate faces with the oxide between them, and not of a bonded gate stack.", "check_against_measurements": "This method missed its check: for six elements, differences between mean shifts were 0.32 V off, where 0.25 was allowed and predicting no change gives 0.44. That supports a large change's direction, and not its size. The other quantities are unchecked. Measured with Al alone, in other stacks: +40 mV for each 10¹⁴/cm² (Suarez-Segovia et al., IEEE Electron Device Letters), and +0.12 V for 0.56 nm of its oxide (Zheng et al., IEEE Transactions on Electron Devices, 2022). No measured shift was compared for P.", "limits": "There is no silicon channel, gate metal or fixed charge, and the layer was put at the interface by hand. The potentials have no explicit long-range electrostatics. PET-MAD's energies favour large dipoles more than r²SCAN's do, so it probably exaggerates differences between layers. The slab's free faces can set its gap. The melt's height is fixed by an assumed volume for each oxide, which the added thickness mostly repeats.", "note": "This is one small glass. Its step scatters from glass to glass by 0.6 to 1.2 V, depending on the layer, so only the mean of many is a prediction. A state's shares are as the DFT code divides it among the atoms, and another division would give other shares.", "zero_of_the_shifts": "The blank only adds HfO₂ to HfO₂, which should shift nothing, yet its vacuum step lies 0.26 ± 0.05 V from that of the stack with no layer, for an unknown cause. So the zero of these shifts is unsure by about that much, and those from the blank were mostly more negative than the measured ones. This layer's mean shift is negative from the blank and positive from the stack with no layer, so the calculation doesn't show which way it moves a threshold.", "threshold_shift_of_all_cells_V": {"mean": -0.025, "standard_error": 0.11, "cells": 124, "mean_from_the_stack_with_no_layer": 0.246}, "r2SCAN": {"vacuum_step_hafnia_less_silica_eV": -1.656, "slab_gap_eV": 3.651, "highest_filled_state_shares": {"Si": 0.0, "O": 0.93, "Hf": 0.06, "P": 0.01, "Al": 0.0}, "lowest_empty_state_shares": {"Si": 0.0, "O": 0.45, "Hf": 0.54, "P": 0.0, "Al": 0.0}, "threshold_shift_V": 0.04, "largest_force_left_eV_per_angstrom": 0.08, "dopants": {"Al": {"effective_coordination_number": 3.9, "oxygen_bond_angstrom": 1.764, "share_of_its_oxygens_on_Si": 0.33, "share_of_its_oxygens_on_Hf": 0.47}, "P": {"effective_coordination_number": 3.94, "oxygen_bond_angstrom": 1.534, "share_of_its_oxygens_on_Si": 0.19, "share_of_its_oxygens_on_Hf": 0.5}}, "Si_O_Si_bridges": 43, "oxygens_on_one_Si": 10, "O_O_bonds": 0}, "structure_from_the_learned_potentials": {"cell_angstrom": [10.5, 10.5, 29.0], "elements": "Si O Si O O O O O O Si O O O O Si Si O Si O Si O O O O Si O Si Si O O Si O O Si Si Si O O O Si O Si O O O Si Si Si Si O O O O O O O O O O O Si Si O O Si O O Si O O O O Hf O O O O O O O O O O O Hf Hf Hf O Hf O O O O O Hf Hf O O Hf O Hf O O O Hf O O O O Hf Hf O O Hf O O O O Hf Hf O O Hf Hf O O Hf O O Hf O O O Hf Hf O O O Hf O Hf O Hf O O O O O P O P O Al O O Al O O P O O O O Al O Al O P", "tags": "111010101100101011100001100001100000100110101101111001101110001000011100111121222112111212221112212122221211222122212111211211122111122112212222111111111111111111111111", "positions_angstrom": [[4.247, 9.785, 11.282], [10.448, 0.869, 10.095], [3.862, 10.162, 15.014], [9.895, 1.526, 5.978], [3.31, 3.108, 12.422], [2.95, 8.216, 5.256], [2.784, 9.181, 15.78], [3.954, 6.67, 8.68], [9.591, 2.726, 11.692], [9.884, 1.14, 11.606], [7.539, 0.433, 5.209], [5.524, 9.154, 5.18], [0.641, 6.918, 11.759], [8.316, 4.594, 7.621], [7.477, 9.798, 11.171], [4.426, 3.384, 8.503], [3.759, 0.796, 11.373], [7.233, 4.543, 8.828], [1.98, 2.426, 10.238], [0.412, 2.685, 6.52], [1.203, 8.597, 7.167], [1.874, 0.763, 8.145], [1.94, 2.366, 6.104], [7.166, 5.898, 9.762], [6.762, 7.19, 10.624], [10.326, 4.081, 5.956], [7.068, 9.426, 5.651], [8.041, 10.284, 8.25], [0.317, 2.795, 8.149], [5.88, 8.028, 9.572], [1.312, 0.991, 14.083], [9.375, 7.399, 7.201], [2.1, 6.208, 6.75], [9.219, 7.242, 5.584], [4.06, 9.236, 5.91], [2.875, 1.327, 6.955], [0.507, 0.737, 12.719], [3.12, 4.274, 8.175], [8.546, 5.795, 5.258], [8.822, 4.038, 11.108], [5.913, 9.797, 11.69], [1.636, 7.568, 5.977], [7.95, 8.238, 11.037], [5.764, 4.244, 8.15], [7.807, 3.498, 9.94], [3.39, 2.332, 11.048], [8.265, 1.59, 6.086], [4.444, 8.196, 8.873], [0.305, 6.465, 10.255], [4.514, 2.978, 10.066], [7.454, 10.413, 9.7], [0.289, 7.352, 5.051], [3.415, 0.221, 5.911], [9.787, 5.18, 10.434], [3.695, 8.664, 12.285], [9.588, 9.929, 7.914], [6.062, 6.933, 12.127], [3.737, 9.278, 9.832], [8.582, 0.197, 11.953], [7.849, 1.303, 7.665], [10.303, 8.498, 7.964], [2.657, 5.803, 8.224], [1.547, 5.918, 9.38], [7.112, 9.356, 7.283], [8.732, 4.411, 6.077], [4.313, 8.902, 7.461], [8.168, 8.371, 5.049], [1.008, 1.708, 9.168], [2.893, 0.579, 14.031], [10.37, 7.84, 9.453], [4.19, 2.051, 7.601], [7.878, 3.098, 5.584], [3.11, 7.599, 19.89], [6.155, 4.026, 19.104], [9.194, 6.477, 18.152], [7.777, 8.6, 16.844], [0.786, 4.306, 23.95], [4.306, 1.11, 20.269], [4.288, 4.307, 23.95], [0.788, 9.556, 23.95], [9.54, 1.897, 21.941], [7.752, 0.574, 20.33], [1.05, 4.325, 16.826], [7.788, 9.554, 23.95], [7.691, 9.862, 18.322], [6.185, 4.314, 17.164], [6.049, 6.782, 19.728], [4.289, 9.555, 23.95], [1.549, 4.884, 18.592], [6.039, 9.872, 22.13], [6.036, 1.899, 21.941], [9.539, 9.872, 22.13], [7.453, 8.294, 19.648], [6.252, 0.66, 18.329], [10.404, 6.87, 13.576], [2.537, 8.405, 23.521], [4.285, 7.115, 23.888], [3.079, 5.113, 14.327], [9.539, 3.155, 23.523], [7.914, 5.93, 20.376], [4.288, 5.74, 22.42], [7.79, 4.306, 23.951], [7.79, 7.113, 23.891], [4.29, 1.865, 23.897], [9.358, 7.669, 19.771], [2.538, 4.624, 22.132], [2.674, 1.484, 17.685], [2.328, 6.705, 18.426], [9.539, 4.619, 22.128], [6.038, 3.155, 23.524], [9.539, 8.404, 23.521], [7.514, 5.628, 15.702], [0.788, 7.113, 23.894], [4.29, 0.493, 22.425], [2.532, 7.151, 21.936], [2.866, 3.74, 19.432], [0.789, 1.864, 23.896], [9.572, 9.591, 19.231], [7.158, 5.772, 13.702], [9.576, 1.41, 19.792], [2.54, 1.902, 21.942], [7.076, 2.562, 16.265], [9.079, 4.536, 19.424], [2.538, 3.157, 23.525], [0.154, 3.206, 19.327], [4.771, 8.335, 19.365], [2.56, 1.865, 19.738], [6.04, 4.622, 22.132], [6.039, 7.148, 21.938], [6.159, 2.027, 19.72], [6.497, 6.267, 17.886], [0.311, 5.811, 20.108], [8.148, 2.931, 20.045], [7.79, 0.49, 22.423], [0.788, 5.742, 22.42], [0.93, 0.746, 20.308], [4.228, 6.026, 20.34], [7.788, 1.863, 23.892], [0.79, 0.492, 22.424], [8.506, 7.211, 13.666], [7.79, 5.739, 22.421], [9.542, 7.148, 21.938], [6.038, 8.405, 23.52], [2.539, 9.876, 22.133], [5.094, 9.424, 14.372], [3.524, 2.775, 15.598], [0.712, 8.884, 17.204], [8.034, 4.66, 12.378], [1.206, 9.172, 15.864], [5.004, 6.81, 14.442], [3.856, 1.906, 16.796], [8.542, 3.909, 17.554], [7.886, 6.873, 16.936], [5.515, 4.457, 14.235], [4.478, 0.617, 16.194], [0.302, 3.808, 15.364], [0.728, 0.113, 15.334], [4.832, 2.69, 17.649], [8.503, 2.549, 16.766], [0.785, 8.209, 14.736], [9.528, 2.611, 15.655], [4.526, 5.269, 16.388], [10.479, 5.109, 14.296], [2.948, 3.349, 14.049], [8.853, 1.359, 17.73], [5.032, 8.107, 13.216], [1.302, 2.63, 14.357], [4.48, 5.412, 14.872]]}, "structure_after_r2SCAN": {"cell_angstrom": [10.5, 10.5, 29.0], "elements": "Si O Si O O O O O O Si O O O O Si Si O Si O Si O O O O Si O Si Si O O Si O O Si Si Si O O O Si O Si O O O Si Si Si Si O O O O O O O O O O O Si Si O O Si O O Si O O O O Hf O O O O O O O O O O O Hf Hf Hf O Hf O O O O O Hf Hf O O Hf O Hf O O O Hf O O O O Hf Hf O O Hf O O O O Hf Hf O O Hf Hf O O Hf O O Hf O O O Hf Hf O O O Hf O Hf O Hf O O O O O P O P O Al O O Al O O P O O O O Al O Al O P", "tags": "111010101100101011100001100001100000100110101101111001101110001000011100111121222112111212221112212122221211222122212111211211122111122112212222111111111111111111111111", "positions_angstrom": [[4.253, 9.8, 11.276], [10.464, 0.885, 10.106], [3.952, 10.254, 14.97], [9.895, 1.526, 5.978], [3.359, 3.156, 12.392], [2.95, 8.216, 5.256], [2.888, 9.211, 15.659], [3.954, 6.67, 8.68], [9.602, 2.752, 11.704], [9.904, 1.169, 11.615], [7.539, 0.433, 5.209], [5.524, 9.154, 5.18], [0.688, 6.98, 11.759], [8.316, 4.594, 7.621], [7.506, 9.813, 11.165], [4.426, 3.384, 8.503], [3.799, 0.818, 11.352], [7.235, 4.547, 8.827], [2.003, 2.43, 10.232], [0.412, 2.685, 6.52], [1.203, 8.597, 7.167], [1.874, 0.763, 8.145], [1.94, 2.366, 6.104], [7.179, 5.916, 9.738], [6.79, 7.214, 10.59], [10.326, 4.081, 5.956], [7.068, 9.426, 5.651], [8.041, 10.284, 8.25], [0.317, 2.795, 8.149], [5.897, 8.04, 9.541], [1.385, 1.058, 14.064], [9.375, 7.399, 7.201], [2.1, 6.208, 6.75], [9.219, 7.242, 5.584], [4.06, 9.236, 5.91], [2.875, 1.327, 6.955], [0.538, 0.773, 12.726], [3.12, 4.274, 8.175], [8.546, 5.795, 5.258], [8.828, 4.067, 11.127], [5.933, 9.77, 11.69], [1.636, 7.568, 5.977], [7.984, 8.262, 10.988], [5.764, 4.244, 8.15], [7.816, 3.525, 9.956], [3.416, 2.35, 11.036], [8.265, 1.59, 6.086], [4.448, 8.191, 8.868], [0.327, 6.489, 10.269], [4.542, 2.988, 10.06], [7.45, 10.435, 9.7], [0.289, 7.352, 5.051], [3.415, 0.221, 5.911], [9.798, 5.219, 10.481], [3.713, 8.711, 12.317], [9.588, 9.929, 7.914], [6.11, 6.98, 12.104], [3.741, 9.259, 9.843], [8.603, 0.217, 11.952], [7.849, 1.303, 7.665], [10.303, 8.498, 7.964], [2.657, 5.803, 8.224], [1.552, 5.92, 9.386], [7.112, 9.356, 7.283], [8.732, 4.411, 6.077], [4.313, 8.902, 7.461], [8.168, 8.371, 5.049], [1.017, 1.716, 9.167], [2.968, 0.664, 13.992], [10.377, 7.848, 9.453], [4.19, 2.051, 7.601], [7.878, 3.098, 5.584], [3.155, 7.729, 19.816], [6.308, 4.136, 19.029], [9.241, 6.69, 18.124], [7.859, 8.788, 16.812], [0.927, 4.599, 23.945], [4.453, 1.345, 20.27], [4.428, 4.599, 23.945], [0.928, 9.848, 23.946], [9.68, 2.19, 21.936], [7.919, 0.824, 20.32], [1.175, 4.434, 16.736], [7.928, 9.847, 23.945], [7.884, 10.101, 18.245], [6.23, 4.494, 17.121], [6.141, 7.163, 19.726], [4.429, 9.847, 23.945], [1.618, 5.044, 18.504], [6.179, 10.165, 22.126], [6.176, 2.192, 21.936], [9.679, 10.164, 22.125], [7.57, 8.594, 19.605], [6.398, 0.836, 18.32], [10.464, 6.964, 13.579], [2.677, 8.697, 23.516], [4.425, 7.407, 23.883], [3.146, 5.198, 14.272], [9.679, 3.448, 23.518], [8.01, 6.221, 20.372], [4.429, 6.032, 22.415], [7.93, 4.598, 23.946], [7.931, 7.406, 23.886], [4.43, 2.158, 23.892], [9.484, 7.89, 19.756], [2.678, 4.916, 22.127], [2.754, 1.621, 17.678], [2.522, 6.787, 18.316], [9.679, 4.912, 22.123], [6.179, 3.447, 23.519], [9.679, 8.696, 23.517], [7.524, 5.806, 15.714], [0.928, 7.406, 23.89], [4.43, 0.785, 22.42], [2.672, 7.443, 21.932], [2.948, 3.952, 19.387], [0.929, 2.157, 23.891], [9.741, 9.784, 19.208], [7.198, 5.86, 13.691], [9.707, 1.71, 19.794], [2.68, 2.195, 21.937], [7.167, 2.748, 16.259], [9.116, 4.804, 19.383], [2.678, 3.449, 23.52], [0.212, 3.517, 19.296], [4.768, 8.603, 19.351], [2.718, 2.078, 19.72], [6.18, 4.915, 22.127], [6.179, 7.44, 21.934], [6.314, 2.202, 19.713], [6.54, 6.457, 17.925], [0.444, 6.142, 20.053], [8.268, 3.191, 20.07], [7.93, 0.782, 22.418], [0.928, 6.034, 22.416], [1.057, 1.043, 20.304], [4.377, 6.268, 20.339], [7.928, 2.156, 23.888], [0.93, 0.785, 22.419], [8.56, 7.276, 13.629], [7.931, 6.032, 22.416], [9.682, 7.44, 21.934], [6.178, 8.697, 23.515], [2.68, 10.168, 22.128], [5.201, 9.535, 14.334], [3.572, 2.862, 15.546], [0.968, 9.055, 17.293], [8.021, 4.685, 12.388], [1.328, 9.255, 15.891], [5.062, 6.898, 14.393], [3.922, 2.024, 16.759], [8.662, 4.119, 17.507], [7.908, 7.062, 16.936], [5.576, 4.536, 14.296], [4.523, 0.713, 16.175], [0.391, 3.901, 15.307], [0.835, 0.181, 15.331], [4.896, 2.833, 17.58], [8.595, 2.759, 16.747], [0.764, 8.244, 14.87], [9.594, 2.756, 15.611], [4.536, 5.432, 16.378], [10.536, 5.184, 14.229], [3.003, 3.436, 14.01], [8.979, 1.592, 17.73], [5.116, 8.21, 13.184], [1.361, 2.7, 14.31], [4.523, 5.519, 14.86]]}, "run_times": ["melt and quench of 2 cells with the learned potential PET-MAD, 64 runs (168 atoms): 2,604 to 7,128 s each on 4 vCPUs (AMD EPYC, Intel Xeon).", "r²SCAN relaxation, 127 runs (168 atoms): 114 to 1,436 s each on 16 vCPUs (AMD EPYC, Intel Xeon).", "HSE06 single point, 4 runs (168 atoms): 409 to 771 s each on 16 vCPUs (AMD EPYC, Intel Xeon)."]}